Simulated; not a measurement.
{"formula": "TiBiSb", "space_group": "Ima2", "property": "Bader charges", "method": {"name": "r²SCAN, with Bader's analysis of the density", "program": "our DFT code", "known_error": "In our tests on over 100 crystals, our DFT code's and VASP's mean charges of an element differed by 0.01 e in the median, and by about 0.3 e at most, in perchlorates, where our DFT code's match a calculation with all the electrons."}, "notes": ["A Bader charge is not an oxidation state: in a salt it's usually smaller, and in an alloy it also counts how the atoms share the space.", "Our own script averages the atoms' charges, and gives any maximum of the density on a bond between two like atoms of a non-metal or metalloid to those atoms.", "Electrons between the atoms, as in an electride, count as an atom's unless the density has a maximum there.", "The values leave out spin–orbit coupling."], "structure": {"cell": {"a": 5.864, "b": 6.854, "c": 6.849}, "sites": [["Ti", "4a", 0, 0, 0], ["Bi", "4b", 0.25, 0.1512, 0.3502], ["Sb", "4b", 0.25, 0.6579, 0.1588]], "relaxed_in": "r²SCAN", "starting_structure": "a calculated one from the Open Quantum Materials Database"}, "values": {"mean_charges_e": {"Ti": 1.08, "Bi": -0.41, "Sb": -0.66}, "mean_basin_volumes_Å3": {"Ti": 12.5, "Bi": 28.1, "Sb": 28.3}}, "ground_state": {"method": "r²SCAN", "program": "our DFT code", "energy_above_hull_meV_per_atom": 102, "magnetic_order": "none"}, "notes_on_the_results": {"notes": ["The remaining notes are on the crystal's structure and ground state.", "Spin–orbit coupling takes the ground state's density of states at the Fermi level from 0.27 to 0.34 per eV per atom."]}, "run_times": {"this_property": ["Our DFT code, r²SCAN single point with Bader charges (6 atoms, 9×9×9 k-mesh): 26 s on 4 vCPUs (AMD EPYC)."]}}